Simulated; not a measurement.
{"formula": "C10H16N4Se3", "space_group": "P2_1", "property": "electric field gradients and quadrupole couplings", "method": {"name": "r²SCAN+rVV10", "program": "dft", "known_error": "In our tests on 74 crystals, 83 quadrupole couplings of various elements lay typically 10% from the measured ones, and within 25% four times in five, though small ones can be far off."}, "notes": ["The gradients are for atoms at rest. Vzz is the tensor's principal value of largest size. A coupling is the size of eQVzz/h, for the isotope's tabulated quadrupole moment Q (Stone, IAEA, INDC(NDS)-0833, 2021). A site's number counts its element's sites in the structure's order.", "Our tests had no ²H, and no ¹⁴N in a molecule. Where water or a CH₃, NH₃ or NH₄ group turns, a measured coupling is an average, and can be far smaller.", "The remaining notes are on the crystal's structure and ground state.", "In a crystal of molecules, the gap in r²SCAN+rVV10 was typically 35 to 45% narrower than by G₀W₀ in our tests."], "caution": "Some of these results are doubtful; see the notes after them.", "structure": {"cell": {"a": 5.15, "b": 10.486, "c": 12.758, "beta": 100.01}, "sites": [["C", "2a", 0.0009, 0, 0.1088], ["C", "2a", 0.0719, 0.7803, 0.6324], ["C", "2a", 0.0761, 0.9992, 0.749], ["C", "2a", 0.1405, 0.9038, 0.582], ["C", "2a", 0.1515, 0.3002, 0.3061], ["C", "2a", 0.1793, 0.5614, 0.9844], ["C", "2a", 0.1958, 0.4196, 0.1372], ["C", "2a", 0.3639, 0.1083, 0.6573], ["C", "2a", 0.3669, 0.4101, 0.6818], ["C", "2a", 0.4907, 0.8057, 0.2479], ["H", "2a", 0.0198, 0.3965, 0.8947], ["H", "2a", 0.0235, 0.438, 0.4775], ["H", "2a", 0.0081, 0.7105, 0.5698], ["H", "2a", 0.0512, 0.5338, 0.8167], ["H", "2a", 0.1599, 0.6653, 0.9797], ["H", "2a", 0.1852, 0.2174, 0.2587], ["H", "2a", 0.1588, 0.4138, 0.689], ["H", "2a", 0.2059, 0.0255, 0.1079], ["H", "2a", 0.2451, 0.7434, 0.6857], ["H", "2a", 0.292, 0.7922, 0.2654], ["H", "2a", 0.3132, 0.8949, 0.5439], ["H", "2a", 0.3349, 0.3218, 0.3602], ["H", "2a", 0.3816, 0.393, 0.5988], ["H", "2a", 0.3854, 0.5363, 0.9842], ["H", "2a", 0.4733, 0.8305, 0.1636], ["H", "2a", 0.4564, 0.5028, 0.7046], ["N", "2a", 0.089, 0.4074, 0.2318], ["N", "2a", 0.1116, 0.523, 0.0853], ["N", "2a", 0.1977, 1.0022, 0.6648], ["N", "2a", 0.3699, 0.1851, 0.7381], ["Se", "2a", 0.1465, 0.1294, 0.8475], ["Se", "2a", 0.4248, 0.3001, 0.0986], ["Se", "2a", 0.4553, 0.6255, 0.4546]], "relaxed_in": "r²SCAN+rVV10", "starting_structure": "a measured one from the Crystallography Open Database"}, "values": {"sites": {"C1": {"Vzz_1e21_V_per_m2": 0.74, "asymmetry": 0.34}, "C2": {"Vzz_1e21_V_per_m2": -1.08, "asymmetry": 0.68}, "C3": {"Vzz_1e21_V_per_m2": 1.6, "asymmetry": 0.83}, "C4": {"Vzz_1e21_V_per_m2": 4.09, "asymmetry": 0.25}, "C5": {"Vzz_1e21_V_per_m2": 4.02, "asymmetry": 0.21}, "C6": {"Vzz_1e21_V_per_m2": 3.21, "asymmetry": 0.27}, "C7": {"Vzz_1e21_V_per_m2": -2.07, "asymmetry": 0.42}, "C8": {"Vzz_1e21_V_per_m2": -2.09, "asymmetry": 0.42}, "C9": {"Vzz_1e21_V_per_m2": 0.88, "asymmetry": 0.62}, "C10": {"Vzz_1e21_V_per_m2": 3.18, "asymmetry": 0.23}, "H1": {"Vzz_1e21_V_per_m2": 2.81, "asymmetry": 0.02, "isotope": "2H", "quadrupole_coupling_size_MHz": 0.194, "highest_NQR_line_MHz": 0.146}, "H2": {"Vzz_1e21_V_per_m2": 2.65, "asymmetry": 0.06, "isotope": "2H", "quadrupole_coupling_size_MHz": 0.183, "highest_NQR_line_MHz": 0.14}, "H3": {"Vzz_1e21_V_per_m2": 2.71, "asymmetry": 0.02, "isotope": "2H", "quadrupole_coupling_size_MHz": 0.188, "highest_NQR_line_MHz": 0.142}, "H4": {"Vzz_1e21_V_per_m2": 2.83, "asymmetry": 0.02, "isotope": "2H", "quadrupole_coupling_size_MHz": 0.195, "highest_NQR_line_MHz": 0.148}, "H5": {"Vzz_1e21_V_per_m2": 2.65, "asymmetry": 0.08, "isotope": "2H", "quadrupole_coupling_size_MHz": 0.183, "highest_NQR_line_MHz": 0.141}, "H6": {"Vzz_1e21_V_per_m2": 2.69, "asymmetry": 0.07, "isotope": "2H", "quadrupole_coupling_size_MHz": 0.186, "highest_NQR_line_MHz": 0.142}, "H7": {"Vzz_1e21_V_per_m2": 2.81, "asymmetry": 0.03, "isotope": "2H", "quadrupole_coupling_size_MHz": 0.194, "highest_NQR_line_MHz": 0.147}, "H8": {"Vzz_1e21_V_per_m2": 2.79, "asymmetry": 0.04, "isotope": "2H", "quadrupole_coupling_size_MHz": 0.193, "highest_NQR_line_MHz": 0.146}, "H9": {"Vzz_1e21_V_per_m2": 2.65, "asymmetry": 0.04, "isotope": "2H", "quadrupole_coupling_size_MHz": 0.183, "highest_NQR_line_MHz": 0.139}, "H10": {"Vzz_1e21_V_per_m2": 2.67, "asymmetry": 0.06, "isotope": "2H", "quadrupole_coupling_size_MHz": 0.185, "highest_NQR_line_MHz": 0.141}, "H11": {"Vzz_1e21_V_per_m2": 2.67, "asymmetry": 0.06, "isotope": "2H", "quadrupole_coupling_size_MHz": 0.184, "highest_NQR_line_MHz": 0.141}, "H12": {"Vzz_1e21_V_per_m2": 2.7, "asymmetry": 0.05, "isotope": "2H", "quadrupole_coupling_size_MHz": 0.187, "highest_NQR_line_MHz": 0.143}, "H13": {"Vzz_1e21_V_per_m2": 2.79, "asymmetry": 0.03, "isotope": "2H", "quadrupole_coupling_size_MHz": 0.193, "highest_NQR_line_MHz": 0.146}, "H14": {"Vzz_1e21_V_per_m2": 2.66, "asymmetry": 0.06, "isotope": "2H", "quadrupole_coupling_size_MHz": 0.184, "highest_NQR_line_MHz": 0.141}, "H15": {"Vzz_1e21_V_per_m2": 2.63, "asymmetry": 0.08, "isotope": "2H", "quadrupole_coupling_size_MHz": 0.182, "highest_NQR_line_MHz": 0.14}, "H16": {"Vzz_1e21_V_per_m2": 2.8, "asymmetry": 0.03, "isotope": "2H", "quadrupole_coupling_size_MHz": 0.194, "highest_NQR_line_MHz": 0.147}, "N1": {"Vzz_1e21_V_per_m2": -7.05, "asymmetry": 0.19, "Vzz_axis": "at 90° to its shortest bond (to C)", "isotope": "14N", "quadrupole_coupling_size_MHz": 3.49, "highest_NQR_line_MHz": 2.78}, "N2": {"Vzz_1e21_V_per_m2": 3.74, "asymmetry": 0.81, "Vzz_axis": "at 28° to its shortest bond (to C)", "isotope": "14N", "quadrupole_coupling_size_MHz": 1.85, "highest_NQR_line_MHz": 1.76}, "N3": {"Vzz_1e21_V_per_m2": -6.98, "asymmetry": 0.2, "Vzz_axis": "at 89° to its shortest bond (to C)", "isotope": "14N", "quadrupole_coupling_size_MHz": 3.45, "highest_NQR_line_MHz": 2.76}, "N4": {"Vzz_1e21_V_per_m2": 3.8, "asymmetry": 0.71, "Vzz_axis": "at 28° to its shortest bond (to C)", "isotope": "14N", "quadrupole_coupling_size_MHz": 1.88, "highest_NQR_line_MHz": 1.74}, "Se1": {"Vzz_1e21_V_per_m2": -56.8, "asymmetry": 0.83}, "Se2": {"Vzz_1e21_V_per_m2": 54.0, "asymmetry": 0.47}, "Se3": {"Vzz_1e21_V_per_m2": 54.0, "asymmetry": 0.52}}}, "ground_state": {"method": "r²SCAN+rVV10", "program": "dft", "energy_above_hull_meV_per_atom": 181, "magnetic_order": "none"}, "notes_on_the_results": {"notes": ["By Löwdin's projections, N1's p orbital along the axis of Vzz holds 1.50 electrons, and the two across it 1.18 each on average; N3's p orbital along the axis of Vzz holds 1.50 electrons, and the two across it 1.18 each on average; N4's p orbital along the axis of Vzz holds 1.17 electrons, and the two across it 1.39 each on average. These counts move charge from anions to cations, so they compare only between sites with like neighbours, and to about 0.03 electron. In our tests such counts followed large changes of a gradient, but not always those of about 10%.", "Where the asymmetry is near 1, Vzz's sign and axis say little.", "The remaining notes are on the crystal's structure and ground state.", "Its volume ends 5% smaller than in the measured structure from which it began. The calculation leaves out thermal and zero-point expansion."]}, "run_times": {"this_property": ["r²SCAN+rVV10 single point with electric field gradients (66 atoms, 72 k-points): 28 s on 16 vCPUs (AMD EPYC).", "r²SCAN+rVV10 single point (66 atoms, 72 k-points): 37 s on 16 vCPUs (AMD EPYC).", "Together these used 17 vCPU-minutes."]}}